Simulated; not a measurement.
{"formula": "LaAg3Si2", "space_group": "C2/m", "property": "orbital make-up of the electronic states", "method": {"name": "r²SCAN, with Löwdin's projections of the states", "program": "our DFT code", "known_error": "In our tests on 61 crystals, our DFT code and VASP agreed within 0.05 eV on a centre and 1 point on a share nine times in ten, but another choice of orbitals often changes a share by 10 to 60% of itself, and typically moves a centre by 0.1 eV, or by 0.3 for an early metal's d and 0.7 for a metal's p."}, "notes": ["Our DFT code projects the states on free atoms' orbitals, made orthogonal by Löwdin's method, and our own script averages over energy, so counts and shares are approximate.", "A shell's centre is the mean energy of the middle 80% of its filled states, over all its element's atoms, and its marks are the means around their 10% and 90% points. Its count includes its share of the bonds, so a formally empty shell has one too.", "Energies are from the Fermi level, and states are counted down to −12 eV, or −17 for La 5d and Si 3p. A shell may have gaps between its marks, so its centre is a mean and needn't be a level. Weight in a distant band can pull a mark far out, and the centre too.", "Densities of states are of both spins, and are converged to about 5%, except beside narrow peaks and in dips. Those at the Fermi level are averaged over about 0.1 eV, so beside a steep edge they take in its tail.", "The rest of the states lies in shells that aren't named, such as most elements' outer s, or in no orbital, as between the atoms. Most metals' empty p shells aren't projected on, so their neighbours' counts and shares take in part of that weight.", "The d shell of La is wide enough to take in part of the neighbours' states, so its weight in the filled states and at the Fermi level can be too high.", "The f shell of La is empty in the free atom, so its count is mixed in from other states, and its weight in the filled states and at the Fermi level depends much on the projection."], "values": {"filled_shells": {"La 5d": {"electrons_per_atom": 2.2, "centre_eV": -2.35, "lower_mark_eV": -7.1, "upper_mark_eV": -0.4}, "La 4f": {"electrons_per_atom": 0.2, "centre_eV": -1.68, "lower_mark_eV": -5.6, "upper_mark_eV": -0.2}, "Ag 4d": {"electrons_per_atom": 9.8, "centre_eV": -5.16, "lower_mark_eV": -6.2, "upper_mark_eV": -3.9}, "Si 3p": {"electrons_per_atom": 3.2, "centre_eV": -2.81, "lower_mark_eV": -6.3, "upper_mark_eV": -0.5}}, "states_at_the_fermi_level_per_eV_per_atom": 0.26, "mean_states_per_eV_per_atom_in_ranges_from_the_fermi_level": {"−1.5 to 0 eV": 0.48, "−0.3 to 0 eV": 0.35, "0 to 0.3 eV": 0.25, "0 to 1.5 eV": 0.25}, "shares_at_the_fermi_level_percent": {"Si 3p": 46, "La 5d": 24, "Ag 4d": 11, "La 4f": 4, "the rest": 14}, "states_at_the_fermi_level_per_eV_per_atom_of_its_element": {"La 5d": 0.38, "La 4f": 0.071, "Ag 4d": 0.058, "Si 3p": 0.36}}, "structure": {"cell": {"a": 15.9, "b": 4.266, "c": 7.726, "beta": 115.36}, "sites": [["La", "4i", 0.1505, 0, 0.0704], ["Ag", "4i", 0.0421, 0, 0.3698], ["Ag", "4i", 0.3165, 0, 0.5616], ["Ag", "4i", 0.3978, 0, 0.3012], ["Si", "4i", 0.1937, 0, 0.6974], ["Si", "4i", 0.4829, 0, 0.8396]], "relaxed_in": "r²SCAN", "starting_structure": "a calculated one from the Alexandria database"}, "ground_state": {"method": "r²SCAN", "program": "our DFT code", "energy_above_hull_meV_per_atom": 75, "magnetic_order": "none"}, "notes_on_the_results": {"notes": ["Within 1.5 eV of the Fermi level the density of states, per eV and atom and averaged over about 0.1 eV, is highest (0.55) at −0.55 eV. It stays above half of that from −2.83 to −0.03 eV, which reaches beyond those 1.5 eV. Within 1.5 eV of the Fermi level it is lowest (0.20) at +0.85 eV."]}, "run_times": {"this_property": ["Our DFT code, r²SCAN single point with density of states (12 atoms, 405 k-points, 2,560-point k-mesh for the density of states): 3.3 min on 16 vCPUs (Intel Xeon)."]}}